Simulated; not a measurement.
{"formula": "Y3CoAg2", "space_group": "Cmmm", "property": "magnetic ground state among collinear orders", "method": {"name": "r²SCAN", "program": "dft", "known_error": "On metals of V to Ni other than oxides and halides in our tests, it told rightly whether a magnet has a net moment or is an antiferromagnet in 82 of 96, made strong magnets' net moments 14% too large on average, and gave moments to 13 of 22 that have no magnetic order. Its competing phases and elements may have used any of our builds. Put on one zero, their energies agreed within 0.13 meV per atom in nine of ten, but about one magnetic run in fifty ended in another state."}, "notes": ["The moments are spins alone, and a site's is that within a sphere whose radius is about 0.4 of its atom's shortest bond.", "A label such as Y2 counts that element's sites, in the structure's order.", "r²SCAN puts the magnetic metals Cr, Fe and Co too low in energy beside many of their compounds, so one that has been made can seem unstable, most of all where that element is among its competing phases.", "Plain r²SCAN's moments in the antiferromagnetic metals that we tested were about right where the measured ones are large, but 1 to 2 μB too high where those are about 2 μB or less. Plain r²SCAN also gives moments, small or large, to many metals that have no magnetic order."], "caution": "Some of these results are doubtful; see the notes after them.", "structure": {"cell": {"a": 5.009, "b": 15.012, "c": 7.174}, "sites": [["Y", "4k", 0, 0, 0.2391], ["Y", "8n", 0, 0.3284, 0.2344], ["Co", "4i", 0, 0.1662, 0], ["Ag", "2b", 0.5, 0, 0], ["Ag", "2c", 0.5, 0, 0.5], ["Ag", "4j", 0, 0.1643, 0.5]], "relaxed_in": "r²SCAN", "starting_structure": "a guess, made by putting other elements into a known structure and scaling its cell"}, "values": {"magnetic_order": "antiferromagnetic", "kind_of_order_is_decided_in_this_method": true, "net_moment_μB_per_formula_unit": 0.0, "site_moments_μB": {"Y2": [0.12, -0.12], "Co": [1.61, -1.61]}, "list_of_orders": [{"order": "the ground state's order (spins opposed in none of the Co–Co pairs at 3.56 Å, all at 4.99 Å, none at 5.01 Å and all at 7.16 Å)", "energy_meV_per_magnetic_atom": -21}, {"order": "spins opposed in none of the Co–Co pairs at 3.56 Å, none at 4.99 Å, none at 5.01 Å and all at 7.16 Å", "energy_meV_per_magnetic_atom": -17.4}, {"order": "spins opposed in none of the Co–Co pairs at 3.56 Å, all at 4.99 Å, none at 5.01 Å and none at 7.16 Å", "energy_meV_per_magnetic_atom": -11.9}, {"order": "parallel spins", "energy_meV_per_magnetic_atom": 0}, {"order": "spins opposed in all of the Co–Co pairs at 3.56 Å, none at 4.99 Å, none at 5.01 Å and none at 7.16 Å", "energy_meV_per_magnetic_atom": 69}]}, "ground_state": {"method": "r²SCAN", "program": "dft", "energy_above_hull_meV_per_atom": 14}, "notes_on_the_results": {"notes": ["By their coarse meshes of k-points, the list's energies can be several meV off.", "Spins are parallel out to 3.55 Å, and opposed in all of the Co–Co pairs at 4.99 Å and in none at 5.01 Å.", "This is the lowest state found from 13 collinear starts. The list's distances and energies, per Co, are from rougher runs with fewer k-points, on the structure relaxed from parallel spins. With the two compared states relaxed and with the full k-points, this state lies 29 meV per Co below parallel spins. The list leaves out further states, from +28 up."]}}